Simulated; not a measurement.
{"material": "amorphous SiO₂/largely crystalline HfO₂ with an oxide layer of 50% Lu and 50% Tl", "family": "dipole layers between amorphous silica and largely crystalline hafnia", "design": {"dopant": "Tl", "codopant": "Lu", "share": 50}, "added_cations_1e14_per_cm2": {"Lu": 3.63, "Tl": 3.63}, "method": "Learned potentials made this structure. NEP89 quenched the two films, and PET-MAD relaxed them, and then, with every mass set to 25 u, melted the middle of the stack at 5000 K, held it at 3200 K for 4.5 ps, cooled it to 1400 K in 9 ps and then to 100 K, and relaxed it. r²SCAN at 500 eV (PAW, Γ point, dipole correction) then relaxed it for up to 12 steps, towards 0.12 eV/Å. Atoms tagged 0 stayed where the potentials put them, and those tagged 2 moved as one body. The undoped stacks' and crystalline oxides' values were calculated beforehand in the DFT code, with the same PAW files. A threshold shift is the vacuum step of a blank, which is the same stack with a layer of HfO₂, less this stack's.", "check_against_measurements": "This method missed its check: for six elements, differences between mean shifts were 0.32 V off, where 0.25 was allowed and predicting no change gives 0.44. That supports a large change's direction, and not its size. The other quantities are unchecked. No measured shift was compared for Lu. No measured shift was compared for Tl.", "limits": "There is no silicon channel, gate metal or fixed charge, and the layer was put at the interface by hand. The potentials have no explicit long-range electrostatics. PET-MAD's energies favour large dipoles more than r²SCAN's do, so it probably exaggerates differences between layers. The slab's free faces can set its gap. The melt's height is fixed by an assumed volume for each oxide, which the added thickness mostly repeats.", "note": "This is one small glass. Its step scatters from glass to glass by 0.6 to 1.2 V, depending on the layer, so only the mean of many is a prediction. A state's shares are as the DFT code divides it among the atoms, and another division would give other shares.", "zero_of_the_shifts": "The blank only adds HfO₂ to HfO₂, which should shift nothing, yet its vacuum step lies 0.26 ± 0.05 V from that of the stack with no layer, for an unknown cause. So the zero of these shifts is unsure by about that much, and those from the blank were mostly more negative than the measured ones.", "threshold_shift_of_all_cells_V": {"mean": -0.734, "standard_error": 0.084, "cells": 125, "mean_from_the_stack_with_no_layer": -0.454}, "r2SCAN": {"vacuum_step_hafnia_less_silica_eV": -2.241, "slab_gap_eV": 3.373, "highest_filled_state_shares": {"O": 0.66, "Si": 0.02, "Hf": 0.01, "Tl": 0.29, "Lu": 0.01}, "lowest_empty_state_shares": {"O": 0.41, "Si": 0.0, "Hf": 0.57, "Tl": 0.02, "Lu": 0.0}, "threshold_shift_V": 0.871, "largest_force_left_eV_per_angstrom": 0.098, "dopants": {"Lu": {"effective_coordination_number": 5.02, "oxygen_bond_angstrom": 2.176, "share_of_its_oxygens_on_Si": 0.11, "share_of_its_oxygens_on_Hf": 0.89}, "Tl": {"effective_coordination_number": 4.94, "oxygen_bond_angstrom": 2.77, "share_of_its_oxygens_on_Si": 0.86, "share_of_its_oxygens_on_Hf": 0.27}}, "Si_O_Si_bridges": 45, "oxygens_on_one_Si": 7, "O_O_bonds": 0}, "structure_from_the_learned_potentials": {"cell_angstrom": [10.5, 10.5, 29.0], "elements": "O O Si O O O O Si Si O O Si O O O Si O O Si Si Si O O Si O O O Si O O Si Si O O O O O Si Si O O O Si Si O O Si O O Si O O O O O O O O O Si O Si Si O O O O Si Si O O Si Hf O O O Hf Hf O O O Hf O Hf O Hf Hf O O Hf Hf O O O O Hf O O O O Hf Hf O Hf Hf O O O O O O O O O Hf Hf Hf Hf O O O O O Hf O O Hf O O O O Hf O O O Hf Hf O O O Hf O O O O O O O Tl Lu Lu Lu O O Tl Tl O O Lu Tl", "tags": "1000101110101100011011011111001100111011010100010001010111100101000010001122121211112122222221222112121221121122111212221221111111121222112212211111111111111111", "positions_angstrom": [[9.487, 3.22, 9.637], [0.514, 7.755, 8.002], [7.578, 5.099, 6.04], [5.448, 2.96, 7.395], [9.328, 8.298, 11.882], [6.96, 9.418, 5.823], [6.738, 7.876, 11.986], [4.339, 4.504, 12.513], [2.527, 0.612, 9.378], [1.35, 4.02, 5.456], [7.621, 9.752, 13.393], [0.034, 3.964, 6.44], [1.241, 1.574, 9.433], [7.876, 8.775, 16.038], [3.249, 5.728, 5.686], [6.077, 6.374, 8.294], [7.47, 6.648, 5.467], [9.705, 6.015, 9.574], [10.132, 1.743, 9.836], [3.808, 7.034, 6.45], [6.257, 3.482, 10.474], [7.542, 4.447, 10.432], [5.039, 7.69, 5.622], [9.289, 4.685, 10.508], [0.962, 6.67, 12.073], [7.727, 9.993, 10.638], [6.817, 1.974, 10.231], [5.433, 7.152, 11.365], [6.71, 7.757, 7.727], [0.316, 5.029, 7.632], [6.65, 0.424, 9.805], [4.186, 9.97, 11.577], [4.504, 6.445, 7.824], [2.979, 3.756, 7.527], [9.006, 5.57, 12.004], [2.809, 0.081, 10.907], [9.783, 7.052, 14.098], [4.164, 3.02, 8.351], [9.863, 6.844, 12.49], [9.94, 1.202, 11.336], [4.05, 3.232, 5.204], [1.838, 6.041, 9.633], [5.555, 2.891, 5.788], [7.871, 9.024, 11.93], [9.461, 0.794, 8.634], [3.743, 1.508, 8.76], [9.966, 0.881, 7.105], [5.273, 10.418, 10.471], [0.534, 10.145, 6.792], [2.902, 4.169, 5.936], [2.411, 9.718, 8.532], [5.865, 6.557, 9.916], [6.595, 4.036, 5.276], [5.502, 3.517, 11.933], [0.008, 2.388, 6.828], [9.47, 0.046, 14.937], [2.936, 4.771, 11.701], [0.418, 4.311, 11.171], [4.251, 8.304, 11.477], [0.559, 6.25, 8.643], [9.084, 4.483, 5.875], [7.903, 10.08, 14.991], [1.488, 8.949, 7.446], [4.902, 3.817, 9.573], [8.576, 0.774, 6.295], [6.12, 1.372, 5.613], [6.996, 5.216, 7.576], [7.029, 0.372, 6.549], [1.564, 5.425, 11.135], [2.605, 8.134, 6.56], [6.599, 0.377, 8.174], [6.583, 7.89, 6.103], [10.377, 1.473, 15.954], [5.874, 7.714, 18.686], [6.55, 5.534, 23.788], [1.631, 0.286, 21.982], [1.743, 2.027, 18.347], [2.742, 9.033, 22.264], [2.911, 3.705, 18.133], [9.408, 3.784, 21.784], [5.229, 5.327, 19.079], [9.468, 7.298, 16.032], [8.328, 2.005, 20.184], [9.437, 3.664, 19.604], [4.108, 2.036, 23.753], [1.644, 9.142, 18.158], [0.155, 0.283, 23.37], [4.161, 0.287, 21.788], [9.356, 2.036, 23.744], [2.745, 2.036, 22.273], [7.992, 5.533, 22.261], [9.355, 5.539, 23.74], [6.551, 9.029, 23.789], [0.177, 5.536, 19.542], [1.299, 2.034, 23.797], [5.406, 0.28, 23.374], [4.158, 3.783, 21.789], [0.346, 8.961, 19.66], [0.504, 8.448, 16.759], [6.877, 3.781, 21.982], [4.137, 7.134, 19.598], [5.405, 7.281, 23.367], [10.324, 3.074, 14.797], [5.406, 3.782, 23.374], [7.994, 2.033, 22.266], [8.22, 5.617, 20.139], [2.95, 5.517, 20.165], [1.628, 3.784, 21.983], [1.994, 1.801, 16.086], [5.474, 2.202, 19.249], [9.405, 7.283, 21.777], [6.878, 0.282, 21.979], [2.716, 7.329, 18.144], [6.709, 0.47, 15.598], [6.758, 1.731, 17.402], [0.153, 3.784, 23.372], [7.291, 9.067, 18.172], [2.742, 5.536, 22.267], [1.298, 5.536, 23.791], [9.41, 0.288, 21.782], [8.644, 7.43, 18.107], [4.156, 7.281, 21.783], [6.55, 2.03, 23.793], [4.346, 0.412, 19.6], [0.378, 0.48, 17.867], [3.366, 9.044, 20.064], [9.59, 0.407, 19.654], [3.007, 1.98, 20.12], [2.94, 0.284, 18.167], [7.924, 5.875, 16.212], [8.277, 0.297, 18.153], [0.153, 7.283, 23.364], [8.215, 9.046, 20.095], [1.625, 7.284, 21.972], [4.108, 9.032, 23.739], [7.992, 9.032, 22.259], [4.239, 3.739, 19.658], [5.744, 10.396, 18.238], [6.876, 7.283, 21.971], [1.3, 9.03, 23.789], [9.662, 7.238, 19.799], [9.357, 9.034, 23.734], [4.106, 5.536, 23.744], [5.258, 2.51, 16.437], [3.934, 3.791, 13.915], [5.013, 6.009, 12.456], [0.159, 5.74, 16.544], [7.947, 3.802, 18.189], [5.029, 8.647, 14.502], [1.619, 5.403, 18.052], [9.144, 4.168, 16.275], [3.905, 2.014, 15.02], [0.336, 2.052, 19.893], [4.26, 0.005, 13.106], [0.791, 10.229, 12.627], [8.538, 2.471, 12.87], [8.52, 2.139, 16.407], [0.17, 3.369, 17.785], [7.097, 5.78, 18.243], [1.503, 4.849, 14.377]]}, "structure_after_r2SCAN": {"cell_angstrom": [10.5, 10.5, 29.0], "elements": "O O Si O O O O Si Si O O Si O O O Si O O Si Si Si O O Si O O O Si O O Si Si O O O O O Si Si O O O Si Si O O Si O O Si O O O O O O O O O Si O Si Si O O O O Si Si O O Si Hf O O O Hf Hf O O O Hf O Hf O Hf Hf O O Hf Hf O O O O Hf O O O O Hf Hf O Hf Hf O O O O O O O O O Hf Hf Hf Hf O O O O O Hf O O Hf O O O O Hf O O O Hf Hf O O O Hf O O O O O O O Tl Lu Lu Lu O O Tl Tl O O Lu Tl", "tags": "1000101110101100011011011111001100111011010100010001010111100101000010001122121211112122222221222112121221121122111212221221111111121222112212211111111111111111", "positions_angstrom": [[9.545, 3.147, 9.73], [0.514, 7.755, 8.002], [7.578, 5.099, 6.04], [5.448, 2.96, 7.395], [9.474, 8.214, 11.592], [6.96, 9.418, 5.823], [6.919, 7.8, 11.886], [4.496, 4.516, 12.427], [2.566, 0.59, 9.392], [1.35, 4.02, 5.456], [7.838, 9.707, 13.174], [0.034, 3.964, 6.44], [1.264, 1.518, 9.477], [8.142, 8.669, 15.773], [3.249, 5.728, 5.686], [6.077, 6.374, 8.294], [7.47, 6.648, 5.467], [9.755, 6.005, 9.602], [10.165, 1.657, 9.871], [3.808, 7.034, 6.45], [6.377, 3.494, 10.4], [7.64, 4.488, 10.366], [5.039, 7.69, 5.622], [9.394, 4.639, 10.504], [1.14, 6.678, 11.866], [7.819, 9.923, 10.464], [6.962, 1.99, 10.188], [5.536, 7.165, 11.369], [6.71, 7.757, 7.727], [0.316, 5.029, 7.632], [6.742, 0.444, 9.777], [4.311, 10.045, 11.615], [4.504, 6.445, 7.824], [2.979, 3.756, 7.527], [9.193, 5.476, 12.01], [2.926, 0.07, 10.908], [10.04, 7.17, 13.854], [4.164, 3.02, 8.351], [10.048, 6.821, 12.282], [9.965, 1.053, 11.344], [4.05, 3.232, 5.204], [1.936, 6.027, 9.482], [5.555, 2.891, 5.788], [8.034, 8.953, 11.73], [9.461, 0.794, 8.634], [3.743, 1.508, 8.76], [9.966, 0.881, 7.105], [5.394, 10.508, 10.536], [0.534, 10.145, 6.792], [2.902, 4.169, 5.936], [2.411, 9.718, 8.532], [5.842, 6.541, 9.911], [6.595, 4.036, 5.276], [5.677, 3.547, 11.884], [0.008, 2.388, 6.828], [9.751, -0.092, 14.685], [3.14, 4.787, 11.536], [0.605, 4.29, 11.057], [4.42, 8.378, 11.596], [0.559, 6.25, 8.643], [9.084, 4.483, 5.875], [8.179, 9.981, 14.752], [1.488, 8.949, 7.446], [4.967, 3.786, 9.563], [8.576, 0.774, 6.295], [6.12, 1.372, 5.613], [6.996, 5.216, 7.576], [7.029, 0.372, 6.549], [1.743, 5.404, 10.979], [2.605, 8.134, 6.56], [6.599, 0.377, 8.174], [6.583, 7.89, 6.103], [10.697, 1.34, 15.657], [6.251, 7.629, 18.416], [6.973, 5.435, 23.449], [2.054, 0.187, 21.643], [2.121, 1.937, 17.995], [3.165, 8.934, 21.925], [3.284, 3.608, 17.783], [9.831, 3.685, 21.444], [5.559, 5.232, 18.643], [9.805, 7.25, 15.776], [8.722, 1.912, 19.844], [9.83, 3.574, 19.259], [4.531, 1.937, 23.413], [2.032, 9.051, 17.82], [0.579, 0.183, 23.03], [4.584, 0.187, 21.449], [9.78, 1.936, 23.404], [3.168, 1.936, 21.934], [8.415, 5.434, 21.921], [9.778, 5.439, 23.4], [6.974, 8.93, 23.449], [0.584, 5.454, 19.213], [1.722, 1.935, 23.457], [5.83, 0.181, 23.034], [4.582, 3.684, 21.45], [0.747, 8.84, 19.321], [0.892, 8.39, 16.419], [7.3, 3.682, 21.642], [4.506, 7.038, 19.251], [5.828, 7.182, 23.027], [10.633, 2.909, 14.466], [5.829, 3.683, 23.035], [8.417, 1.934, 21.927], [8.616, 5.522, 19.804], [3.351, 5.415, 19.832], [2.051, 3.685, 21.644], [2.312, 1.683, 15.805], [5.852, 2.117, 18.948], [9.829, 7.183, 21.438], [7.301, 0.183, 21.64], [3.096, 7.235, 17.789], [7.015, 0.39, 15.367], [7.094, 1.662, 17.121], [0.576, 3.684, 23.032], [7.656, 8.986, 17.888], [3.165, 5.436, 21.927], [1.721, 5.437, 23.451], [9.833, 0.188, 21.442], [9.012, 7.353, 17.802], [4.579, 7.182, 21.443], [6.974, 1.931, 23.453], [4.707, 0.321, 19.272], [0.754, 0.372, 17.563], [3.731, 8.949, 19.735], [9.98, 0.308, 19.318], [3.386, 1.892, 19.778], [3.332, 0.186, 17.816], [8.281, 5.787, 15.894], [8.658, 0.195, 17.84], [0.576, 7.184, 23.024], [8.618, 8.951, 19.782], [2.048, 7.185, 21.632], [4.531, 8.932, 23.399], [8.415, 8.933, 21.919], [4.609, 3.653, 19.303], [6.122, 10.313, 17.957], [7.299, 7.184, 21.632], [1.723, 8.931, 23.449], [10.062, 7.138, 19.466], [9.78, 8.935, 23.395], [4.529, 5.437, 23.405], [5.604, 2.428, 16.155], [4.069, 3.77, 13.796], [5.123, 6.039, 12.48], [0.479, 5.681, 16.245], [8.317, 3.718, 17.873], [5.221, 8.574, 14.461], [1.991, 5.303, 17.689], [9.503, 4.072, 15.945], [4.214, 1.881, 14.725], [0.722, 1.958, 19.554], [4.394, 0.138, 13.133], [0.895, 9.998, 12.513], [8.544, 2.36, 12.816], [8.879, 2.03, 16.126], [0.547, 3.306, 17.465], [7.468, 5.694, 17.905], [1.686, 4.756, 14.044]]}, "run_times": ["melt and quench of 2 cells with the learned potential PET-MAD, 64 runs (160 atoms): 1,968 to 5,215 s each on 4 vCPUs (AMD EPYC, Intel Xeon).", "r²SCAN relaxation, 125 runs (160 atoms): 128 to 1,288 s each on 16 vCPUs (AMD EPYC, Intel Xeon).", "HSE06 single point, 4 runs (160 atoms): 514 to 918 s each on 16 vCPUs (AMD EPYC, Intel Xeon)."]}